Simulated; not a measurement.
{"formula": "Pd2AgGa2", "space_group": "P4/mbm", "property": "orbital make-up of the electronic states", "method": {"name": "r²SCAN, with Löwdin's projections of the states", "program": "our DFT code", "known_error": "In our tests on 61 crystals, our DFT code and VASP agreed within 0.05 eV on a centre and 1 point on a share nine times in ten, but another choice of orbitals often changes a share by 10 to 60% of itself, and typically moves a centre by 0.1 eV, or by 0.3 for an early metal's d and 0.7 for a metal's p."}, "notes": ["Our DFT code projects the states on free atoms' orbitals, made orthogonal by Löwdin's method, and our own script averages over energy, so counts and shares are approximate.", "A shell's centre is the mean energy of the middle 80% of its filled states, over all its element's atoms, and its marks are the means around their 10% and 90% points. Its count includes its share of the bonds, so a formally empty shell has one too.", "Energies are from the Fermi level, and states are counted down to −12 eV, or −17 for Ga 4s and Ga 4p. A shell may have gaps between its marks, so its centre is a mean and needn't be a level. Weight in a distant band can pull a mark far out, and the centre too.", "Densities of states are of both spins, and are converged to about 5%, except beside narrow peaks and in dips. Those at the Fermi level are averaged over about 0.1 eV, so beside a steep edge they take in its tail.", "The rest of the states lies in shells that aren't named, such as most elements' outer s, or in no orbital, as between the atoms. Most metals' empty p shells aren't projected on, so their neighbours' counts and shares take in part of that weight."], "values": {"filled_shells": {"Pd 4d": {"electrons_per_atom": 9.3, "centre_eV": -3.59, "lower_mark_eV": -5.6, "upper_mark_eV": -2.1}, "Ag 4d": {"electrons_per_atom": 9.8, "centre_eV": -4.97, "lower_mark_eV": -5.9, "upper_mark_eV": -3.4}, "Ga 4s": {"electrons_per_atom": 1.1, "centre_eV": -7.46, "lower_mark_eV": -9.7, "upper_mark_eV": -2.6}, "Ga 4p": {"electrons_per_atom": 2.3, "centre_eV": -3.84, "lower_mark_eV": -7.7, "upper_mark_eV": -0.6}}, "states_at_the_fermi_level_per_eV_per_atom": 0.31, "mean_states_per_eV_per_atom_in_ranges_from_the_fermi_level": {"−1.5 to 0 eV": 0.33, "−0.3 to 0 eV": 0.33, "0 to 0.3 eV": 0.27, "0 to 1.5 eV": 0.2}, "shares_at_the_fermi_level_percent": {"Ga 4p": 47, "Pd 4d": 30, "Ga 4s": 7, "Ag 4d": 2, "the rest": 15}, "states_at_the_fermi_level_per_eV_per_atom_of_its_element": {"Pd 4d": 0.23, "Ag 4d": 0.038, "Ga 4s": 0.052, "Ga 4p": 0.36}}, "structure": {"cell": {"a": 7.215, "c": 2.956}, "sites": [["Pd", "4g", 0.1521, 0.6521, 0], ["Ag", "2b", 0, 0, 0.5], ["Ga", "4h", 0.3563, 0.8563, 0.5]], "relaxed_in": "r²SCAN", "starting_structure": "a calculated one from the Alexandria database"}, "ground_state": {"method": "r²SCAN", "program": "our DFT code", "energy_above_hull_meV_per_atom": 50, "magnetic_order": "none"}, "notes_on_the_results": {"notes": ["Within 1.5 eV of the Fermi level the density of states, per eV and atom and averaged over about 0.1 eV, is highest (0.39) at −0.40 eV. Within 1.5 eV of the Fermi level it is lowest (0.15) at +0.85 eV."]}, "run_times": {"this_property": ["Our DFT code, r²SCAN single point with density of states (10 atoms, 300 k-points, 1,782-point k-mesh for the density of states): 13 s on 16 vCPUs (AMD EPYC)."]}}